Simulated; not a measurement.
{"formula": "CaCrO4", "space_group": "I4_1/amd", "property": "dielectric response", "method": {"name": "r²SCAN perturbation theory, at 0 K", "program": "dft", "known_error": "In our tests against measurements, in r²SCAN, electronic permittivities under 5, in transition metals' compounds, were typically 10% off (4 crystals), and static ones under 20 were 4% off (85, mostly measured at room temperature)."}, "notes": ["The indices and the reflectance, at normal incidence, hold well below the gap and above the vibrations, and the polarisability is by Clausius and Mossotti's relation. A single permittivity is a mean over directions, and the single index and the reflectance follow from the mean electronic permittivity. The principal indices are listed lowest first, and the birefringence is their spread.", "Tensors have x along a and y in the plane of a and b, and a Born tensor is that of the atom at its site's listed position, with a row for each direction of the field.", "The listed frequencies are harmonic, at Γ and transverse, with each degenerate set given once. Stability away from Γ wasn't calculated.", "The remaining notes are on the crystal's structure and ground state.", "In a chromate or an alkali metal's vanadate, the gap in r²SCAN can be too wide, as four were by 15 to 23% in our tests."], "structure": {"origin_choice": 2, "cell": {"a": 7.23, "c": 6.254}, "sites": [["Ca", "4a", 0, 0.75, 0.125], ["Cr", "4b", 0, 0.25, 0.375], ["O", "16h", 0, 0.0702, 0.2154]], "relaxed_in": "r²SCAN", "starting_structure": "a measured one from the Crystallography Open Database"}, "values": {"static_permittivity": 8.01, "electronic_permittivity": 3.41, "ionic_permittivity": 4.6, "refractive_index": 1.85, "principal_refractive_indices": [1.812, 1.812, 1.916], "birefringence": 0.104, "reflectance_below_the_gap": 0.089, "electronic_polarisability_Å3_per_formula_unit": 8.7, "static_permittivity_tensor": [[7.05, 0, 0], [0, 7.05, 0], [0, 0, 9.93]], "electronic_permittivity_tensor": [[3.28, 0, 0], [0, 3.28, 0], [0, 0, 3.67]], "born_charges_e": [{"site": "Ca", "mean": 2.88, "tensor": [[2.62, 0, 0], [0, 2.62, 0], [0, 0, 3.38]]}, {"site": "Cr", "mean": 3.16, "tensor": [[3.04, 0, 0], [0, 3.04, 0], [0, 0, 3.41]]}, {"site": "O", "mean": -1.51, "tensor": [[-0.59, 0, 0], [0, -2.24, -1.11], [0, -1.02, -1.7]]}], "infrared_active_frequencies_cm-1": [181, 235, 248, 356, 448, 904, 936], "permittivity_that_each_adds": [1.25, 1.86, 0.78, 0.02, 0.0, 0.47, 0.22], "other_optical_frequencies_cm-1": [59, 115, 153, 154, 154, 236, 238, 316, 357, 389, 397, 426, 479, 916, 930, 938, 944], "highest_polar_longitudinal_frequency_cm-1": 1025}, "ground_state": {"method": "r²SCAN", "program": "dft", "energy_above_hull_meV_per_atom": 0, "magnetic_order": "none"}, "notes_on_the_results": {"notes": ["Of the 4.60 that the ions add to the mean permittivity, 1.86 comes from the vibration at 235 cm⁻¹ (kinetic energy 71% Ca and 24% O), 1.25 from that at 181 cm⁻¹ (59% O and 34% Ca) and 0.78 from that at 248 cm⁻¹ (54% O and 41% Ca). The polar vibrations' mean frequency, weighted by what each adds and taken over inverse squares, is 232 cm⁻¹.", "The lowest optical vibration's kinetic energy is 100% O, and the highest one's 68% O and 32% Cr.", "The structure's symmetry forbids piezoelectricity."]}, "run_times": {"this_property": ["r²SCAN DFPT Γ-point phonons, permittivity and Born charges with their ground state (12 atoms, 5×5×5 k-mesh, 5×5×5 k-mesh for the density and further k-points of its own for the field's response): 21 s on 16 vCPUs (AMD EPYC)."]}}